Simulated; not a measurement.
{"formula": "ZnSnO2", "space_group": "C2/m", "property": "lattice thermal conductivity", "of": {"temperature_K": 600}, "method": {"name": "the phonons' Boltzmann equation with three-phonon, four-phonon and isotope scattering, and wave-like tunnelling between branches, on forces from r²SCAN", "program": "The DFT code, phono3py 4.13 and FourPhonon 1.3, with our own scripts for the force constants", "known_error": "In our tests near 300 K, some in PBEsol, crystals that were too anharmonic for this method or had imaginary modes came out at 0.3 to 4 times the measured value."}, "notes": ["The crystal is taken as perfectly ordered, and any mixing of its elements on one kind of site, as in a solid solution, would usually lower the conductivity, and greatly if their masses differ widely.", "An element's sites are numbered in the order in which the structure lists them.", "Wavevectors q are in the reciprocal axes of the conventional cell.", "The values leave out spin–orbit coupling.", "The remaining notes are on the crystal's structure and ground state.", "The gap of an oxide of Zn, Cd, In or tetravalent Sn in r²SCAN is often half the real one."], "caution": "Some of these results are doubtful; see the notes after them.", "values": {"conductivity_W_per_m_K": null}, "structure": {"cell": {"a": 16.065, "b": 3.383, "c": 11.895, "beta": 130.9}, "sites": [["Zn", "4i", 0.0848, 0, 0.1935], ["Zn", "4i", 0.1843, 0, 0.5887], ["Sn", "4i", 0.3209, 0, 0.9442], ["Sn", "4i", 0.4839, 0, 0.3318], ["O", "4i", 0.0752, 0, 0.976], ["O", "4i", 0.0879, 0, 0.3661], ["O", "4i", 0.3351, 0, 0.7736], ["O", "4i", 0.392, 0, 0.4347]], "relaxed_in": "r²SCAN", "starting_structure": "a calculated one from the Alexandria database"}, "ground_state": {"method": "r²SCAN", "program": "dft", "energy_above_hull_meV_per_atom": 128, "magnetic_order": "none"}, "notes_on_the_results": {"notes": ["The conductivity isn't settled, since at 600 K the calculated widths of its phonons are on average 10.7% of their frequencies, and we trust this perturbation theory only up to 8%. The fitted force constants give no imaginary phonon.", "The solution itself came to 1.16 W/(m K), as a mean over directions. That and the figures below may be far off, and count as no values. In our tests, crystals that were too anharmonic mostly came out at 0.4 to 0.9 times their measured conductivities, but CuI at 4 times. The force constants were fitted to the forces in 86 randomly displaced supercells, with Born charges found by perturbation theory with r²SCAN.", "By direction, the solution came to 0.64 W/(m K) along a, 1.71 along b and 0.86 along c, and its principal values are 0.63, 1.15 and 1.71. The lowest lies 7° from a.", "The heat capacity is 2.59 MJ/(m³ K). In displacements as large as classical thermal motion's, the cubic forces are 28% of the harmonic ones. The strongest bonds set that figure, which says little of a loosely held atom. Over all the modes, most of which carry little heat, the phonons' widths are on average 10.7% of their frequencies. Four-phonon collisions make 34% of the scattering of those that carry the heat.", "Half of the heat is carried by phonons below 56 cm⁻¹, and nine tenths below 164, in a spectrum that reaches 598. Half is carried by free paths of over 3.1 nm, in modes that hold 1.7% of the heat capacity. Half is carried by phonons that are faster than 1.8 km/s, and half by those that live longer than 1.8 ps. These medians follow whichever modes still carry the heat, so more scattering can raise them. Those figures are of the mean over directions. In the worst one, half of the heat is carried by modes that hold 0.77% of the heat capacity, and the carriers' velocities have a median component that way of 0.91 km/s, and their lifetimes a median of 1.7 ps. In the best, those are 1.8%, 1.7 km/s and 1.4 ps.", "By frequency, in steps of 50 cm⁻¹ from zero, the shares of the heat are 46, 31, 11, 5, 1, 0, 1 and 1%, with 4% above 400. By branch, counted from the lowest at each wavevector, the first 6 carry 9, 32, 10, 3, 5 and 3%, and the other 42 together 37%.", "These are the 8 modes with the largest shares of the heat on this mesh of 450 wavevectors, each with its number of equivalent wavevectors, its frequency, speed and lifetime, and their joint share: branch 2 at q = (0, 1/15, 0), ×2, 15 cm⁻¹, 2.3 km/s, 65 ps, 6.3%; branch 2 at q = (0, 0, 1/5), ×2, 16 cm⁻¹, 2.2 km/s, 47 ps, 4.9%; branch 2 at q = (0, 1/15, 1/5), ×4, 23 cm⁻¹, 2.4 km/s, 16 ps, 3.2%; branch 3 at q = (1/3, 0, 0), ×2, 37 cm⁻¹, 3.6 km/s, 5.2 ps, 1.4%; branch 3 at q = (0, 1/15, 0), ×2, 31 cm⁻¹, 4.5 km/s, 3.4 ps, 1.3%; branch 3 at q = (0, 0, 1/5), ×2, 30 cm⁻¹, 4.0 km/s, 3.8 ps, 1.3%; branch 2 at q = (1/3, 0, −1/5), ×2, 13 cm⁻¹, 2.5 km/s, 11 ps, 1.3%; branch 2 at q = (1/3, 1/15, 0), ×4, 26 cm⁻¹, 2.4 km/s, 6.8 ps, 1.3%. The modes nearest Γ also stand for the longer waves that the mesh misses, so their shares, and those of the lowest frequencies, depend on the mesh. The four-phonon rates are sampled at random, so the lifetime and share of a mode that is scattered mostly that way can be far off.", "It would be 42% higher without four-phonon scattering, the same with one isotope of each element, and 2% lower by relaxation times, which treat every collision as resisting the flow. Tunnelling between modes gives 41% of it, or 0.47 W/(m K), which is left out of the shares of the heat above. Our own correction for the longest sound waves, which phono3py's mesh samples poorly, gives 7% of the conductivity. In grains of 100 nm, whose walls scatter every phonon, it is 1.07 W/(m K), or 92% as much. That includes 0.47 W/(m K) of tunnelling, which was calculated again with the walls' scattering added to the modes' widths. Of the heat in those grains, tunnelling aside, half is carried below 63 cm⁻¹ and nine tenths below 181, and the lowest three branches carry 44%. With tunnelling, the conductivity within such a grain is 0.62 W/(m K) along a, 1.57 along b and 0.82 along c. Tunnelling isn't calculated again for the mean values without four-phonon scattering and with one isotope of each element, but is held at 0.47 W/(m K).", "By the fitted force constants, the lowest optical mode at Γ is 48 cm⁻¹, moving the atoms mostly along b, with 48% of its kinetic energy on Sn (46% on Sn2), 36% on Zn (35% on Zn2) and 17% on O; and the lowest mode of the waves that double the cell, at q = (1, 0, 1/2), is 13 cm⁻¹, moving the atoms mostly along b, with 41% of its kinetic energy on Sn (24% on Sn2 and 17% on Sn1), 40% on Zn (25% on Zn2 and 15% on Zn1) and 19% on O. Under 40 cm⁻¹ the fit can be off by tens of cm⁻¹, and can hide a weak instability. A mode can be low because its atoms are heavy, so these shares needn't show which atom is held most loosely.", "At 600 K its phonons are strongly damped. Heat then also shifts their frequencies, which is left out, and can change the value by a third or more.", "In its harmonic spectrum, by frozen waves, a mode at Γ or on the zone's boundary is too soft, beside the calculation's noise, to be sure of its frequency or that it's real.", "The remaining notes are on the crystal's structure and ground state.", "The crystal's relaxation began in space group P-1 with 16 atoms in the primitive cell, and ended within 0.03 Å of the higher symmetry of space group C2/m.", "Learned potentials relaxed some other structures of this formula and put them higher, and DFT didn't calculate them, so one may still be lower."]}, "run_times": {"this_property": ["Drawing of randomly displaced supercells: 2 s on 4 vCPUs (AMD EPYC).", "r²SCAN single point, 90 runs: from 7 s (48 atoms, 2×2×2 k-mesh) to 36 s (80 atoms, 18 k-points) on 16 vCPUs, summing to 24 min.", "r²SCAN DFPT permittivity and Born charges with their ground state (16 atoms, 72 k-points, further k-points of its own for the field's response): 29 s on 16 vCPUs (AMD EPYC).", "phono3py and FourPhonon, phonon Boltzmann transport with three-phonon scattering and randomly sampled four-phonon processes, after a fit of force constants to given forces (16 atoms, 450 three-phonon q-points): 3.8 min on 16 vCPUs (Intel Xeon).", "Together these used 7.5 vCPU-hours."]}}